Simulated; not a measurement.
{"formula": "BaTiSi3O9", "space_group": "P-6c2", "property": "relaxed structure and ground state", "method": {"name": "vdW-DF3-opt2", "program": "VASP 6.6.1", "in_general": "The crystal is relaxed with density functional theory in VASP, a plane-wave PAW code, using vdW-DF3-opt2, a nonlocal van der Waals functional, with spin. DFT starts from a learned potential's guess (PET-MAD or PET-OMat) where that lies near the starting structure, and from the starting structure too where the guess goes far. A few collinear magnetic orders are tried wherever a moment survives, and the relaxation keeps the starting symmetry unless such an order lowers it. All this is at 0 K, for perfectly ordered crystals, without zero-point energy, spin–orbit coupling or a Hubbard U. VASP gives the energies, forces and stresses, and our own optimiser moves the atoms and the cell, with the stress corrected for the finite cutoff."}, "values": {"volume_Å3_per_atom": 13.46, "density_g_per_cm3": 3.64, "formation_energy_eV_per_atom": -3.106, "band_gap_eV": 3.24, "least_direct_gap_eV": 3.27, "magnetic_order": "none"}, "structure": {"cell": {"a": 6.654, "c": 9.833}, "sites": [["Ba", "2a", 0, 0, 0], ["Ti", "2c", "1/3", "2/3", 0], ["Si", "6k", 0.4462, 0.0435, 0.25], ["O", "6k", 0.4099, 0.2727, 0.25], ["O", "12l", 0.0978, 0.4189, 0.1125]], "relaxed_in": "vdW-DF3-opt2", "starting_structure": "a measured one from the Crystallography Open Database", "before_relaxation": {"space_group": "P-6c2", "cell": {"a": 6.641, "c": 9.759}, "sites": [["Ba", "2a", 0, 0, 0], ["Ti", "2c", "1/3", "2/3", 0], ["Si", "6k", 0.4484, 0.0439, 0.25], ["O", "6k", 0.4132, 0.2726, 0.25], ["O", "12l", 0.0969, 0.4213, 0.1128]]}}, "measured": ["Measured at an unlisted temperature: a = 6.641 Å and c = 9.759 Å (Fischer, Zeitschrift für Kristallographie 129, 222, 1969; COD 9008168). The relaxed volume is 1.1% larger. In the measured cell, the relaxed fractional coordinates put every atom within 0.03 Å of its measured place."], "notes_on_the_results": {"notes": ["Relaxed BaTiSi₃O₉: space group P-6c2, 28 atoms in the primitive cell, 13.46 Å³ per atom, 3.64 g/cm³", "Neighbours: Ba has 12 O (6 at 2.76 and 6 at 3.44 Å). Ti has 6 O at 1.95 Å [TiO₆ octahedron]. Si has 4 O (2 at 1.62, 1 at 1.65 and 1 at 1.66 Å) [SiO₄ tetrahedron, angles 105 to 113°]. O1 has 2 Si at 1.65 and 1.66 Å (132° apart) and 2 Ba at 3.44 Å. O2 has 1 Si at 1.62 Å, 1 Ti at 1.95 Å (Si–O–Ti 136°) and 1 Ba at 2.76 Å. The shortest Si–Si distance is 3.02 Å, Ti–Si 3.32 Å, Ba–Si 3.75 Å and Ba–Ti 3.84 Å.", "Formation energy: −3.106 eV per atom, from bcc Ba (space group Im-3m), ω-Ti (space group P6/mmm; vdW-DF3-opt2 puts this form 12 meV per atom lower than hcp Ti), Si (space group Fd-3m) and O₂ molecules.", "Magnetism: no moments survive from a start with parallel spins.", "Band gap (vdW-DF3-opt2): 3.24 eV, indirect, from K to Γ. The least direct gap is 3.27 eV, at M."]}, "run_times": {"this_calculation": ["VASP, vdW-DF3-opt2 single point, 2 runs (28 atoms): 77 s (18 k-points, spin-polarised, light settings) and 1.8 min (75 k-points) on 32 vCPUs (AMD EPYC).", "The learned potential PET-OMat, finite-difference Hessian to precondition DFT's relaxation (28 atoms): 8 s on 4 vCPUs (AMD EPYC).", "VASP, vdW-DF3-opt2 relaxation (28 atoms, 18 k-points, 3 steps): 2.8 min on 32 vCPUs (AMD EPYC).", "VASP, vdW-DF3-opt2 single point with band energies (28 atoms, 48 k-points, bands at 68 k-points): 5.5 min on 32 vCPUs (AMD EPYC).", "Together these used 6.1 vCPU-hours."]}}